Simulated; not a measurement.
{"property": "hyperfine couplings of a paramagnetic defect, as ESR and ENDOR would see them", "host": "silicon", "formula": "Si", "defect": "Ga on a site of Si next to S on a site of Si", "symbol": "Ga_Si–S_Si", "charge": 0, "spin_S": "1/2", "method": "Every coupling is calculated by DFT, and not measured, in the plane-wave PAW program VASP 6.6.1 (a patched build), with the tensors as in Szász, Hornos, Marsman and Gali (Phys. Rev. B 88, 075202). Each is under its method's name: the screened hybrid HSE06; DD-PBE0, an unscreened hybrid with a share of 1/ε∞ = 0.089 of exact exchange (with ε∞ from HSE06 in our DFT code); the meta-GGA r²SCAN; or the GGA PBEsol. With less exact exchange a trapped carrier tends to spread further. The cell has 216 sites, on r²SCAN's lattice from our DFT code, with the Γ point alone, a cutoff of 280 eV and the PAW files Ga_GW, S_GW and Si_GW. The starting structure and the spin came from an earlier search over sites, shapes and spins, in r²SCAN and HSE06 in our DFT code. HSE06 relaxed it at that spin, aiming at forces under 0.05 eV/Å. Each method was then made self-consistent at that one structure and spin, from HSE06's orbitals. To show the one k-point's error, which is probably smaller in the hybrids, PBEsol was also run on a 2×2×2 Monkhorst–Pack mesh. It leaves out the frozen core's polarisation at Ga, S and Si. No quadrupole coupling is given for Ga, as the field gradient there depends too much on the PAW file or on spin–orbit coupling. The calculation is scalar-relativistic, with no spin–orbit coupling, and so has no g shift and no orbital term. It has no vibrations either. Nuclear spins, moments and abundances are from EasySpin's table, after Stone (IAEA INDC(NDS)-0658 and 0650).", "lab_check": "For nuclei other than transition-metal guests' own, the method passed its check against 73 measured couplings of 45 centres: HSE06's median error in a coupling's size was 7%, with 65 within 30%. DD-PBE0's was 7%, r²SCAN's 10% and PBEsol's 19%. HSE06's median error in 16 measured quadrupole couplings' sizes was 8%, and 58 of 71 centres had the point group of their source's model. Signs weren't checked, and many of the measured values were read from abstracts or from others' tables. Another 8 measured centres have no finished calculation.", "known_error": "In tests in HSE06 on a few centres, the largest coupling of the atom with the most spin changed by up to 7% in a cell twice as large (5 centres, in SiC, AlN, Si₃N₄ and HfO₂), by up to 3% with a higher cutoff and finer grids (9 centres), and by under 1% when relaxed further (10). In the first two of those tests, weaker couplings changed by up to 11% and 6%. All of those were at the Γ point. For five more centres in smaller cells of InGaZnO₄, In₂O₃ and ZnO, three of them at a mean-value point, the higher cutoff and finer grids changed none by over 4%. In narrower gaps the spin reaches further, and the errors are larger: for Se⁺ in Si, in PBEsol, 512 sites on a mesh changed the nearest Si's coupling by about 20%, and a weaker one by over a factor of two. Each PAW file was tested on a few small radicals or free ions, against all-electron X2C in PySCF in the same functional, with the coupling's operator by our own code. Each isotope below has VASP's error in a for the worst test with s-like spin, and for the worst with pure p or d spin, whose a comes from polarisation alone, where there was such a test. Those errors are percentages of the all-electron HSE06 value, and a positive one lies on the side away from zero. With p or d spin, much of r²SCAN's and PBEsol's difference from HSE06 in a is this error in the core's treatment, so b and the atoms' spins compare the functionals more fairly. The field gradients weren't tested in that way. Quadrupole couplings of B, Zn, Ga, Ge and In may be somewhat off. Searching 61 defects again, with three times the random moves, found a lower state at 7 of their 183 stable charges (4%).", "definitions": "Couplings are for H = S·A·I, with the state's whole spin S, and include the sign of the isotope's magnetic moment. The isotropic part a is the contact term. The axial part b is half of the dipolar principal value of largest size, so an axial tensor has a + 2b along its axis and a − b across it. At g = 2, 28.0 MHz splits a line by 1 mT. Vzz is the electric field gradient's principal value of largest size, and η is |Vxx − Vyy|/|Vzz|. In the methods other than HSE06, b and Vzz are from the principal values whose axes lie nearest to HSE06's. An atom's spin is the net spin, in electrons, of all the space that is nearer to it than to any other atom, so a vacancy's is shared among its neighbours. The parts by angular momentum are those within its PAW sphere, which misses much of a diffuse orbital and can take in some of a neighbour's. Places are in Å from the defect's middle. They and the axes are in the Cartesian frame of the primitive cell below. A small v is a vacancy.", "notes": ["In HSE06 20% of the net spin lies on the half of the cell's atoms that are furthest from the defect and from its main spins, so its couplings probably depend on the cell's size."], "structure_in_HSE06": {"in_words": "One S lies on a 4-fold site of Si, with 3 Si at 2.39 to 2.40 Å and 1 Ga at 2.59 Å. One Ga lies on a 4-fold site of Si, with 3 Si at 2.38 Å and 1 S at 2.59 Å. Those two atoms are 2.59 Å apart.", "atoms_as_element_x_y_z_spin": ["S -0.75 -0.75 0.75 0.04", "Ga 0.75 0.75 -0.75 0.02", "Si -0.73 2.07 -2.07 0.00", "Si 2.07 -0.74 -2.06 0.00", "Si 2.07 2.06 0.74 0.00", "Si -2.08 -2.08 -0.73 0.11", "Si -2.08 0.73 2.08 0.11", "Si 0.73 -2.08 2.08 0.11"]}, "spin_on_all_atoms_by_element": {"HSE06": {"Ga": 0.02, "S": 0.04, "Si": 0.93}, "DD-PBE0": {"Ga": 0.02, "S": 0.05, "Si": 0.93}, "r²SCAN": {"Ga": 0.02, "S": 0.04, "Si": 0.94}, "PBEsol": {"Ga": 0.02, "S": 0.04, "Si": 0.93}, "PBEsol on the mesh": {"Ga": 0.02, "S": 0.05, "Si": 0.93}}, "isotopes": {"³³S": {"I": "3/2", "γ/2π_MHz/T": 3.272, "Q_barn": -0.0678, "natural_abundance_percent": 0.76, "tests_on_radicals": {"with s-like spin": {"all_electron_a_in_HSE06_MHz": 230, "VASP's_error_percent": {"HSE06": 1, "r²SCAN": -3, "PBEsol": 3}}, "with pure p spin": {"all_electron_a_in_HSE06_MHz": 34.3, "VASP's_error_percent": {"HSE06": -1, "r²SCAN": -18, "PBEsol": 18}}, "VASP's_error_in_b_in_HSE06_percent": 0}}, "⁶⁹Ga": {"I": "3/2", "γ/2π_MHz/T": 10.248, "Q_barn": 0.171, "natural_abundance_percent": 60.108, "tests_on_radicals": {"with s-like spin": {"all_electron_a_in_HSE06_MHz": 1783, "VASP's_error_percent": {"HSE06": 1, "r²SCAN": -4, "PBEsol": 1}}, "with pure p spin": {"all_electron_a_in_HSE06_MHz": -310, "VASP's_error_percent": {"HSE06": 6, "r²SCAN": 39, "PBEsol": 2}}, "VASP's_error_in_b_in_HSE06_percent": 3}}, "²⁹Si": {"I": "1/2", "γ/2π_MHz/T": -8.465, "natural_abundance_percent": 4.6832, "tests_on_radicals": {"with s-like spin": {"all_electron_a_in_HSE06_MHz": -416, "VASP's_error_percent": {"HSE06": 1, "r²SCAN": -5, "PBEsol": 2}}, "with pure p spin": {"all_electron_a_in_HSE06_MHz": -145, "VASP's_error_percent": {"HSE06": 3, "r²SCAN": -15, "PBEsol": 8}}, "VASP's_error_in_b_in_HSE06_percent": -1}}}, "about_the_shells": "No symmetry was imposed on the runs. The approximate point group has those of the crystal's operations that keep the nearby atoms within 0.07 Å (0.2 Å in a flexible network, if its bonds match), and the main spins and their couplings within 15%, in HSE06 or on a mesh if one was run. Spins and tensors are averaged over it, since the supercell and its k-point often have less symmetry than the defect. Where they split like nuclei by more than that, the group found is too low. A shell is the nuclei of one element that lie about as far from the defect's middle and whose principal values match within about 5% of the largest, by symmetry or by chance. Its values are their mean, and its place, neighbours and axis are those of one of them. Only the defect's own atoms, those with the most spin and the most strongly coupled are given, and none that lies nearly as close to the defect's image in the next cell. The values are for one frozen structure, whose spin can be gathered on fewer atoms than ESR finds. A real centre that hops or tunnels between like distortions shows their average, and one on another of the host's sites may differ.", "approximate_point_group": "C3v", "shells": [{"nucleus": "³³S", "count": 1, "role": "the defect's own", "place_Å": "-0.75 -0.75 0.75", "from_the_nearest_atom_with_the_most_spin_Å": 2.39, "neighbours": "3 Si at 2.39 to 2.40 Å and 1 Ga at 2.59 Å", "spin_on_each_atom": {"HSE06": 0.045, "DD-PBE0": 0.046, "r²SCAN": 0.041, "PBEsol": 0.045, "PBEsol on the mesh": 0.046}, "spin_in_its_sphere_in_HSE06": {"s": 0.043, "p": -0.009, "d": 0.002}, "isotropic_a_MHz": {"HSE06": 240, "DD-PBE0": 219, "r²SCAN": 224, "PBEsol": 188, "PBEsol on the mesh": 183}, "axial_b_MHz": {"HSE06": 2.72, "DD-PBE0": 2.12, "r²SCAN": 2.9, "PBEsol": 1.35, "PBEsol on the mesh": 1.36}, "principal_values_in_HSE06_MHz": [246, 238, 238], "axis_of_b_in_HSE06": "0.58 0.58 -0.58", "quadrupole_coupling_eQVzz/h_MHz": {"HSE06": 13.6, "DD-PBE0": 13.1, "r²SCAN": 13.2, "PBEsol": 12.2, "PBEsol on the mesh": 12.1}, "η_in_HSE06": 0.0}, {"nucleus": "⁶⁹Ga", "count": 1, "role": "the defect's own", "place_Å": "0.75 0.75 -0.75", "from_the_nearest_atom_with_the_most_spin_Å": 4.0, "neighbours": "3 Si at 2.38 Å and 1 S at 2.59 Å", "spin_on_each_atom": {"HSE06": 0.024, "DD-PBE0": 0.024, "r²SCAN": 0.021, "PBEsol": 0.024, "PBEsol on the mesh": 0.022}, "spin_in_its_sphere_in_HSE06": {"s": 0.001, "p": 0.013}, "isotropic_a_MHz": {"HSE06": 6.97, "DD-PBE0": 7.19, "r²SCAN": 9.17, "PBEsol": 7.97, "PBEsol on the mesh": 10.1}, "axial_b_MHz": {"HSE06": 5.15, "DD-PBE0": 5.27, "r²SCAN": 4.81, "PBEsol": 5.29, "PBEsol on the mesh": 4.95}, "principal_values_in_HSE06_MHz": [17.3, 1.82, 1.82], "axis_of_b_in_HSE06": "0.58 0.58 -0.58"}, {"nucleus": "²⁹Si", "count": 3, "role": "the one with the most spin in HSE06", "place_Å": "-2.08 -2.08 -0.73", "neighbours": "3 Si at 2.35 Å and 1 S at 2.39 Å", "spin_on_each_atom": {"HSE06": 0.11, "DD-PBE0": 0.103, "r²SCAN": 0.111, "PBEsol": 0.088, "PBEsol on the mesh": 0.087}, "spin_in_its_sphere_in_HSE06": {"s": 0.004, "p": 0.035, "d": 0.001}, "isotropic_a_MHz": {"r²SCAN": -40.1, "PBEsol": -21.2, "PBEsol on the mesh": -29.6}, "axial_b_MHz": {"HSE06": -11.1, "DD-PBE0": -10.6, "r²SCAN": -11.3, "PBEsol": -8.99, "PBEsol on the mesh": -8.88}, "principal_values_in_HSE06_MHz": [-53.9, -20.8, -20.7], "axis_of_b_in_HSE06": "0.58 0.58 0.57"}, {"nucleus": "²⁹Si", "count": 6, "place_Å": "-0.67 4.77 6.12", "from_the_nearest_atom_with_the_most_spin_Å": 5.88, "neighbours": "4 Si at 2.36 to 2.37 Å", "spin_on_each_atom": {"HSE06": 0.008, "DD-PBE0": 0.008, "r²SCAN": 0.009, "PBEsol": 0.008, "PBEsol on the mesh": 0.009}, "spin_in_its_sphere_in_HSE06": {"s": 0.002, "p": 0.001}, "isotropic_a_MHz": {"HSE06": -19.0, "DD-PBE0": -18.8, "r²SCAN": -18.6, "PBEsol": -19.5, "PBEsol on the mesh": -16.4}, "axial_b_MHz": {"HSE06": -0.52, "DD-PBE0": -0.5, "r²SCAN": -0.55, "PBEsol": -0.43, "PBEsol on the mesh": -0.5}, "principal_values_in_HSE06_MHz": [-20.0, -18.6, -18.4], "axis_of_b_in_HSE06": "0.78 0.43 0.45"}, {"nucleus": "²⁹Si", "count": 6, "place_Å": "-2.04 -4.75 -3.40", "from_the_nearest_atom_with_the_most_spin_Å": 3.78, "neighbours": "4 Si at 2.35 to 2.37 Å", "spin_on_each_atom": {"HSE06": 0.014, "DD-PBE0": 0.014, "r²SCAN": 0.013, "PBEsol": 0.013, "PBEsol on the mesh": 0.012}, "spin_in_its_sphere_in_HSE06": {"s": 0.002, "p": 0.002, "d": 0.001}, "isotropic_a_MHz": {"HSE06": -17.5, "DD-PBE0": -16.5, "r²SCAN": -17.2, "PBEsol": -14.7, "PBEsol on the mesh": -12.0}, "axial_b_MHz": {"HSE06": -0.89, "DD-PBE0": -0.83, "r²SCAN": -0.93, "PBEsol": -0.71, "PBEsol on the mesh": -0.59}, "principal_values_in_HSE06_MHz": [-19.3, -17.2, -16.1], "axis_of_b_in_HSE06": "0.92 0.17 0.35"}, {"nucleus": "²⁹Si", "count": 3, "place_Å": "-0.67 -6.12 6.12", "from_the_nearest_atom_with_the_most_spin_Å": 5.88, "neighbours": "4 Si at 2.36 Å", "spin_on_each_atom": {"HSE06": 0.004, "DD-PBE0": 0.005, "r²SCAN": 0.005, "PBEsol": 0.005, "PBEsol on the mesh": 0.005}, "spin_in_its_sphere_in_HSE06": {"s": 0.002, "p": 0.001}, "isotropic_a_MHz": {"HSE06": -16.5, "DD-PBE0": -16.8, "r²SCAN": -16.3, "PBEsol": -18.2, "PBEsol on the mesh": -14.7}, "axial_b_MHz": {"HSE06": -0.27, "DD-PBE0": -0.28, "r²SCAN": -0.29, "PBEsol": -0.26, "PBEsol on the mesh": -0.27}, "principal_values_in_HSE06_MHz": [-17.0, -16.3, -16.2], "axis_of_b_in_HSE06": "-0.43 -0.64 0.64"}, {"nucleus": "²⁹Si", "count": 3, "place_Å": "-4.77 0.69 -0.69", "from_the_nearest_atom_with_the_most_spin_Å": 3.86, "neighbours": "4 Si at 2.35 to 2.36 Å", "spin_on_each_atom": {"HSE06": 0.008, "DD-PBE0": 0.008, "r²SCAN": 0.009, "PBEsol": 0.008, "PBEsol on the mesh": 0.009}, "spin_in_its_sphere_in_HSE06": {"s": 0.001, "p": 0.001}, "isotropic_a_MHz": {"HSE06": -10.8, "DD-PBE0": -9.78, "r²SCAN": -11.2, "PBEsol": -8.4, "PBEsol on the mesh": -8.67}, "axial_b_MHz": {"HSE06": -0.63, "DD-PBE0": -0.6, "r²SCAN": -0.72, "PBEsol": -0.56, "PBEsol on the mesh": -0.6}, "principal_values_in_HSE06_MHz": [-12.0, -10.3, -10.0], "axis_of_b_in_HSE06": "0.74 0.47 -0.47"}, {"nucleus": "²⁹Si", "count": 3, "place_Å": "-0.67 -6.12 0.67", "from_the_nearest_atom_with_the_most_spin_Å": 4.5, "neighbours": "4 Si at 2.36 Å", "spin_on_each_atom": {"HSE06": 0.001, "DD-PBE0": 0.001, "r²SCAN": 0.001, "PBEsol": 0.002, "PBEsol on the mesh": 0.002}, "spin_in_its_sphere_in_HSE06": {"s": 0.001}, "isotropic_a_MHz": {"HSE06": -8.36, "DD-PBE0": -9.01, "r²SCAN": -8.65, "PBEsol": -11.6, "PBEsol on the mesh": -9.43}, "axial_b_MHz": {"HSE06": 0.06, "DD-PBE0": 0.05, "r²SCAN": 0.08, "PBEsol": 0.04, "PBEsol on the mesh": 0.05}, "principal_values_in_HSE06_MHz": [-8.45, -8.38, -8.23], "axis_of_b_in_HSE06": "0.71 0.00 -0.71"}], "agreement_between_methods": {"about": "Each is against HSE06. The overlap is 1 − Σ|s − s′|/Σ(|s| + |s′|) over all atoms, and is 1 where their spins are the same. The counts and the mean are over the shells above that have a principal value of 5 MHz or more in HSE06, and the mean is of the changes' sizes, in the principal value whose axis lies nearest to that of HSE06's largest.", "DD-PBE0": {"overlap_of_the_atoms'_spins": 0.98, "shells_with_the_same_sign_of_a": "8 of 8", "same_strongest_shell": true, "mean_change_in_the_largest_principal_value_percent": 6}, "r²SCAN": {"overlap_of_the_atoms'_spins": 0.97, "shells_with_the_same_sign_of_a": "8 of 8", "same_strongest_shell": true, "mean_change_in_the_largest_principal_value_percent": 5}, "PBEsol": {"overlap_of_the_atoms'_spins": 0.92, "shells_with_the_same_sign_of_a": "8 of 8", "same_strongest_shell": true, "mean_change_in_the_largest_principal_value_percent": 18}}, "host_crystal": {"space_group": "Fd-3m", "primitive_cell_Å": ["0.0000 2.7221 -2.7221", "-2.7221 -2.7221 0.0000", "0.0000 2.7221 2.7221"], "supercell_matrix": [[-3, -6, -3], [-3, 0, 3], [-3, 0, -3]], "nearest_image_Å": 16.3}, "run_times": ["a rough start in PBEsol or PBEsol+U, an HSE06 relaxation, and the couplings in HSE06 and then in the three other methods, and in PBEsol on a mesh, in VASP (216 atoms): 4,150 s on 32 vCPUs (Intel Xeon)."]}